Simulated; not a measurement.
{"formula": "BiAlCrO6", "space_group": "P4_2nm", "property": "orbital make-up of the electronic states", "method": {"name": "r²SCAN, with Löwdin's projections of the states", "program": "our DFT code", "known_error": "In our tests on 61 crystals, our DFT code and VASP agreed within 0.05 eV on a centre and 1 point on a share nine times in ten, but another choice of orbitals often changes a share by 10 to 60% of itself, and typically moves a centre by 0.1 eV, or by 0.3 for an early metal's d and 0.7 for a metal's p."}, "notes": ["Our DFT code projects the states on free atoms' orbitals, made orthogonal by Löwdin's method, and our own script averages over energy, so counts and shares are approximate.", "A shell's centre is the mean energy of the middle 80% of its filled states, over all its element's atoms, and its marks are the means around their 10% and 90% points. Its count includes its share of the bonds, so a formally empty shell has one too.", "What a shell has below the lowest energy that is counted, as in the 2s bands of N, O and F, is left out, so its count can be short.", "Energies are from the valence-band top, and states are counted down to −12 eV, or −17 for Bi 6s. A shell may have gaps between its marks, so its centre is a mean and needn't be a level. Weight in a distant band can pull a mark far out, and the centre too.", "The shares of the highest filled and the lowest empty state are means over any states that are degenerate with them. Those within 0.3 eV can differ, since a flatter band nearby can outweigh that state.", "The rest of the states lies in shells that aren't named, such as most elements' outer s, or in no orbital, as between the atoms. Most metals' empty p shells aren't projected on, so their neighbours' counts and shares take in part of that weight.", "These states are calculated without spin–orbit coupling, which would split Bi 6p.", "The remaining notes are on the crystal's structure and ground state.", "r²SCAN can choose the wrong magnetic order, or give one to a crystal that really has none."], "caution": "The crystal's structure or ground state is in some doubt; see the notes after the results.", "structure": {"cell": {"a": 4.56, "c": 9.142}, "sites": [["Bi", "2a", 0, 0, 0], ["Al", "2a", 0, 0, 0.3347], ["Cr", "2a", 0, 0, 0.6682], ["O", "4c", 0.1783, 0.1783, 0.4993], ["O", "4c", 0.206, 0.206, 0.1798], ["O", "4c", 0.2043, 0.2043, 0.8205]], "relaxed_in": "r²SCAN", "starting_structure": "a calculated one from the Alexandria database"}, "values": {"filled_shells": {"Bi 6s": {"electrons_per_atom": 1.0, "centre_eV": -9.55, "lower_mark_eV": -10.0, "upper_mark_eV": -5.3}, "Bi 6p": {"electrons_per_atom": 1.1, "centre_eV": -4.93, "lower_mark_eV": -6.5, "upper_mark_eV": -2.3}, "Al 3p": {"electrons_per_atom": 0.6, "centre_eV": -4.44, "lower_mark_eV": -6.1, "upper_mark_eV": -2.2}, "Cr 3d": {"electrons_per_atom": 3.9, "centre_eV": -2.98, "lower_mark_eV": -5.7, "upper_mark_eV": -0.3}, "O 2p": {"electrons_per_atom": 5.0, "centre_eV": -3.18, "lower_mark_eV": -6.0, "upper_mark_eV": -1.1}}, "shares_within_0.3_eV_of_the_valence_band_top_percent": {"Cr 3d": 50, "O 2p": 45, "Bi 6p": 1, "Al 3p": 1, "the rest": 3}, "shares_within_0.3_eV_of_the_conduction_band_bottom_percent": {"Cr 3d": 59, "O 2p": 36, "Al 3p": 1, "Bi 6p": 1, "the rest": 3}, "shares_of_the_highest_filled_state_percent": {"Cr 3d": 52, "O 2p": 43, "Bi 6p": 1, "Al 3p": 1, "the rest": 3}, "shares_of_the_lowest_empty_state_percent": {"Cr 3d": 62, "O 2p": 31, "Al 3p": 1, "Bi 6p": 1, "the rest": 4}}, "ground_state": {"method": "r²SCAN", "program": "our DFT code", "energy_above_hull_meV_per_atom": 158, "magnetic_order": "antiferromagnetic"}, "notes_on_the_results": {"notes": ["The remaining notes are on the crystal's structure and ground state.", "The ground state's band edges weren't searched for again with spin–orbit coupling, so its gap with that may be too wide.", "Without a U, the gap in r²SCAN of a compound with moments on an open d shell can be several times too narrow."]}, "run_times": {"this_property": ["Our DFT code, r²SCAN single point with density of states (36 atoms, 5×5×5 k-mesh, 9×9×9 k-mesh for the density of states, spin-polarised): 89 s on 16 vCPUs (AMD EPYC)."]}}